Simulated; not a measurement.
{"formula": "Na4CrRh3S8", "space_group": "R-3m", "property": "refractive index and optical absorption", "method": {"name": "r²SCAN by independent particles, moved to HSE06's gap, without excitons, local fields, phonons or spin–orbit coupling", "program": "dft", "known_error": "We have no test on magnets, and in our tests on 54 other crystals with direct gaps over 1.2 eV, it missed the refractive index measured below the gap by 3% on average."}, "notes": ["In a magnet one shift for all transitions is crude, and those within an ion's own shell, which colour many such crystals, are missing.", "HSE06 can open a false gap in a magnetic chalcogenide, pnictide or intermetallic compound of V, Cr, Fe, Co or Ni that is really a metal, or make a real gap far too wide: in one of our tests three times the measured one.", "The onsets share the error of HSE06's gap. In our tests on 44 magnetic insulators of 3d metals, HSE06 missed the measured gap, mostly an edge of absorption, by 0.7 eV on average, and was usually too wide.", "The remaining notes are on the crystal's structure and ground state.", "r²SCAN can choose the wrong magnetic order, or give one to a crystal that really has none."], "caution": "The crystal's structure or ground state is in some doubt; see the notes after the results.", "structure": {"cell": {"a": 7.182, "c": 19.017}, "sites": [["Na", "3a", 0, 0, 0], ["Na", "9e", 0.5, 0, 0], ["Cr", "3b", 0, 0, 0.5], ["Rh", "9d", 0.5, 0, 0.5], ["S", "6c", 0, 0, 0.2296], ["S", "18h", 0.1655, 0.8345, 0.1013]], "relaxed_in": "r²SCAN", "starting_structure": "a calculated one from the Alexandria database"}, "values": {"refractive_index_at_long_wavelengths": 2.81, "electronic_permittivity": 7.91, "refractive_index_at_589_nm": 3.2, "refractive_index_at_589_nm_by_polarisation": {"across c": 3.39, "along c": 2.79}, "birefringence_at_long_wavelengths": 0.456, "birefringence_at_589_nm": 0.609, "abbe_number": null, "onset_of_direct_absorption_at_1_per_μm_eV": 2.36, "onset_above_band_gap_eV": 0.19, "onset_of_direct_absorption_at_10_per_μm_eV": 2.66, "direct_absorption_at_589_nm_per_μm": 0, "efficiency_of_an_ideal_solar_cell_0.5_μm_thick_by_direct_absorption_percent": 14.7}, "ground_state": {"method": "r²SCAN", "program": "dft", "energy_above_hull_meV_per_atom": 15, "magnetic_order": "antiferromagnetic"}, "notes_on_the_results": {"notes": ["Every transition is moved up by 1.01 eV, which makes the least direct gap 2.23 eV, as in HSE06. The band gap in HSE06 is 2.18 eV, and without phonons nothing is absorbed between the two. The calculated cell, of 32 atoms, is nearly 8 copies of a smaller one, whose bands it folds together, so the least direct gap here may be an indirect gap of that smaller cell.", "The transition across r²SCAN's least direct gap is weak: its Kane energy 2|p|²/m is 0.16 eV, as a mean over polarisations (0.07 across c and 0.33 along c). The first transition at that point whose mean Kane energy is 1 eV or more lies 1.19 eV higher.", "Some polarisation reaches 1 per μm at 2.26 eV, and at 2.43 eV all of them do, a spread of 0.17 eV. By axis, it is first reached at 2.42 eV across c and 2.26 eV along c.", "Up to 9 eV, the mean ε₂, smoothed by 0.1 eV, has peaks of 12 at 3.9 eV, 7.3 at 5.4 eV and 5.3 at 7.0 eV.", "The mean index rises by 0.5541 from 656 to 486 nm, for an Abbe number of 4.0, which doesn't count, since the crystal absorbs at or near those wavelengths.", "Sunlight (AM1.5G) offers 11.0 mA/cm² above the band gap of 2.18 eV, of which a film 500 nm thick on a mirror, with no reflection at its front, absorbs 8.5 by direct transitions. With only the radiative loss of a perfect absorber with that gap, a film's efficiency would be 14.7%.", "The remaining notes are on the crystal's structure and ground state.", "A non-collinear magnetic order, of which none was calculated, is likely to be lower.", "Without a U, the gap in r²SCAN of a compound with moments on an open d shell can be several times too narrow."]}, "run_times": {"this_property": ["HSE06 single point with band energies (32 atoms, 15 k-points, bands at 7 k-points, spin-polarised): 85 s on 32 vCPUs (Intel Xeon).", "r²SCAN single point with independent-particle optics (32 atoms, 100 k-points, 302 bands, k·p interpolation between the k-points, spin-polarised): 5.0 min on 16 vCPUs (Intel Xeon).", "r²SCAN single point with independent-particle optics (32 atoms, 100 k-points, 1 k-point for the optics, 83 empty bands, spin-polarised): 1.7 min on 16 vCPUs (Intel Xeon).", "Together these used 2.6 vCPU-hours."]}}